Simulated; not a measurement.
{"formula": "Fr2KBiF6", "space_group": "Fm-3m", "property": "effective masses", "method": {"name": "r²SCAN without spin–orbit coupling or phonons, as the bare bands' conductivity masses, averaged over each edge's carriers at 300 K", "program": "The DFT code and BoltzTraP2 26.3.1"}, "notes": ["The distance to the next band is the least at one k-point, among the states within 0.1 eV of the edge.", "Spin–orbit coupling on its heavy atoms can change the masses markedly.", "Coordinates of k are in the reciprocal axes of the conventional cell.", "The remaining notes are on the crystal's structure and ground state.", "Nearly all the compounds of Fr from which the hull is built are copies of like elements' compounds, so a missing competing phase is likelier than usual.", "Without spin–orbit coupling, the gap in r²SCAN of a compound of Pb, Bi or Po can be far wider than the real one, as it is in PbTe and Bi₂Te₃.", "With spin–orbit coupling a gap in r²SCAN is usually too narrow, so it needn't be nearer the real one than the gap without."], "caution": "Some of these results are doubtful; see the notes after them.", "structure": {"cell": {"a": 9.65}, "sites": [["Fr", "8c", 0.25, 0.25, 0.25], ["K", "4a", 0, 0, 0], ["Bi", "4b", 0.5, 0.5, 0.5], ["F", "24e", 0.2657, 0, 0]], "relaxed_in": "r²SCAN", "starting_structure": "a guess, made by putting other elements into another crystal's structure, with its cell estimated from like compounds, by learned potentials and a fit to DFT's volumes"}, "values": {"electron_mass_mₑ": 1.4, "electron_density_of_states_mass_mₑ": 3.9, "effective_density_of_conduction_states_at_300_K_per_cm3": 2e+20, "conduction_bottom_at": "near k = (0.44, 0, 0)", "distance_to_the_next_conduction_band_eV": 0.25, "hole_mass_mₑ": 4.3, "hole_density_of_states_mass_mₑ": 8.6, "effective_density_of_valence_states_at_300_K_per_cm3": 6.4e+20, "valence_top_at": "L", "distance_to_the_next_valence_band_eV": 1.98}, "ground_state": {"method": "r²SCAN", "program": "dft", "energy_above_hull_meV_per_atom": 0, "magnetic_order": "none"}, "notes_on_the_results": {"notes": ["With spin–orbit coupling the conduction bottom is at Γ, so the electrons' masses may differ from these."], "on_the_method": {"known_error": "We have no test on bands as narrow as its holes', whose masses depend strongly on the functional, and whose real carriers often hop as small polarons."}}, "run_times": {"this_property": ["r²SCAN single point with band energies, 4 runs (10 atoms, 4×4×4 k-mesh): from 7 s (bands at 2 k-points) to 24 s (bands at 96 k-points) on 4 vCPUs (Intel Xeon), summing to 52 s.", "r²SCAN single point with band energies, 3 runs (10 atoms, 4×4×4 k-mesh): from 10 s (bands at 118 k-points) to 47 s (bands at 320 k-points) on 16 vCPUs (Intel Xeon), summing to 83 s.", "BoltzTraP2, band interpolation and Boltzmann transport (10 atoms, 5 bands, 192 irreducible k-points): 7 s on 4 vCPUs (AMD EPYC).", "Together these used 26 vCPU-minutes."]}}